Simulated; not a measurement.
{"fragment": "SiCl2I", "formula": "SiCl2I", "face": "MnP-type RhSi(011)", "about": "Part of a network of reactions for the thermal atomic layer deposition of RhSi on itself. The slab was cut from the crystal at rev-vdW-DF2's lattice (a = 5.570, b = 3.107, c = 6.393 Å), and is 7.0 Å thick, with its lowest 50% of atoms held and Si outermost. In rev-vdW-DF2 it had the lowest surface energy of 38 endings of 9 low-index faces that aren't polar, each in its smallest cell, at chemical potentials midway between those of the film's equilibria with its two neighbouring solids. In rev-vdW-DF2's tests of this slab with Cl, CO and an adatom, a finer k-mesh than the energies' moved an energy of adsorption by up to 0.02 eV (1.2%), and more held layers by 0.05 eV (3.8%), where the percentages are of those energies' mean size. The film is taken to be this form of the crystal, though it may grow in another, or be amorphous.", "method": "Plane-wave PAW DFT. rev-vdW-DF2 made the structures and vibrations, from starts that learned potentials proposed, and r²SCAN+rVV10, optB88-vdW and RPBE are single points on those structures. optB88-vdW is close kin to rev-vdW-DF2, so their agreement shows little, and RPBE has no dispersion, so it binds large fragments too weakly. A star marks what is adsorbed. Each fragment is alone in its cell on a clean face, where a film that grows is crowded and rough. Energies are electronic, with no zero-point energy unless they say so. The slab is Rh48Si48, with its lowest 48 atoms held, in a cell of 1.58 nm² by 22.5 Å, with a dipole correction. Its k-mesh is 2×2 shifted for structures and 2×2 shifted for energies, which are extrapolated from a Gaussian smearing of 0.2 eV. Each energy had a search for lower electronic states. rev-vdW-DF2's also tested for a magnet, and the other methods have spin only where it found one. Free molecules and solids were relaxed in rev-vdW-DF2 too, in cells and meshes of their own, and each method has one cutoff for them and the slab. Atoms count as bonded within 1.22 times the sum of their covalent radii plus 0.1 Å, and hollows of different stacking aren't told apart. Wavenumbers are with the slab held still, so by the reduced mass the stretch of a bond to one of its atoms is too low, by up to about half where that atom is much the lighter.", "search": "The learned potential PET-MAD relaxed 112 starts, which were made by docking it at random sites. It then tried 64 changes to the lowest. Another learned potential relaxed 144 more starts. DFT relaxed 5 of the proposed structures.", "known_errors": ["Against 9 binding energies of H, O and small molecules on Ru, Rh and Ir, derived from measurements, the mean absolute error was 0.33 eV (29% of the mean size) in rev-vdW-DF2, 0.49 (43%) in r²SCAN+rVV10, 0.33 (29%) in optB88-vdW and 0.29 (25%) in RPBE. In rev-vdW-DF2, all of them were too strong. RPBE's error is mostly that of NH₃ and two alkanes, which it binds too weakly or not at all. In rev-vdW-DF2, 7 differences between them of over 0.2 eV (0.61 on average) were 25% off, and 100% had the right sign. So rev-vdW-DF2 missed our pass mark (0.2 eV and 25%, with differences under 50% off and 85% right in sign). Trends between faces are barely tested. No measured case had a halogen, a precursor or a large ligand, or was on Mo or a compound.", "A random 75 early fragments were searched again, about three times as hard and from another seed. In rev-vdW-DF2 that found a state over 0.1 eV lower (3% of a mean formation energy) in 6 of them, by at most 0.8 eV. The larger ones among them had had about 50 to 65 starts on PET-MAD, where later ones have 112."], "first_starts_that_became_something_else_on_PET-MAD": {"SiCl2* + I*": 16, "SiClI* + Cl*": 3, "SiCl* + Cl* + I*": 3}, "formation_energy_eV": {"reaction": "2 HCl(g) + SiH4(g) + HI(g) → SiCl2I* + 3.5 H2(g)", "rev-vdW-DF2": -3.79, "r²SCAN+rVV10": -3.95, "optB88-vdW": -3.86, "RPBE": -2.42, "range": "1.53 eV, 44% of their mean size (0.16 eV without RPBE)", "signs": "agree"}, "in_rev-vdW-DF2": {"bonded": "Si to 2 Rh; I to 1 Si", "bonds_to_the_slab_Å": {"Si2–Rh(s)": [2.31, 2.96], "I4–Si(s)": [2.72]}, "own_bonds_Å": {"Cl1–Si2": 2.1, "Si2–Cl3": 2.13, "Si2–I4": 2.69}, "bader_charge_e": -0.05, "bader_charges_e": {"Cl1": -0.73, "Si2": 1.72, "Cl3": -0.72, "I4": -0.32}, "work_function_eV": {"clean": 4.84, "with_it": 4.94}, "d_band_centre_of_the_bonded_atoms_when_clean_eV": -2.06, "largest_move_of_a_slab_atom_Å": 0.21, "wavenumbers_cm-1": "22 30 40 88 103 113 117 127 205 297 432 478", "poses_and_their_eV_above_it_on_the_structures_mesh": [["Si to 2 Rh; I to 1 Si", 0.0], ["Si to 1 Rh; I to 1 Si", 0.05], ["Si to 2 Rh; I to 1 Rh", 0.06], ["Si to 1 Rh and 1 Si; Cl to 1 Si; I to 1 Si", 0.17]], "structure_Å": "Cl1 0.00 0.00 2.56; Si2 1.36 1.27 1.59; Cl3 3.02 1.15 2.92; I4 0.51 3.62 2.60; Rh(s) 2.01 0.90 -0.59; Rh(s) -0.60 1.89 -0.54; Si(s) -0.36 4.23 0.10"}, "run_times": ["a search for a fragment's poses with the learned potential PET-MAD (100 atoms): 407 s on 16 vCPUs (AMD EPYC).", "relaxations with a learned potential, and not DFT (100 atoms): 17 s on one shared H100.", "rev-vdW-DF2 relaxation of a slab, 6 runs (96 to 100 atoms): 34 to 264 s each on 16 vCPUs (AMD EPYC, Intel Xeon).", "rev-vdW-DF2 single point on a slab, with a search for lower electronic states, 4 runs (96 to 100 atoms): 20 to 300 s each on 16 vCPUs (AMD EPYC).", "r²SCAN+rVV10 single point on a slab, with a search for lower electronic states, 2 runs (96 to 100 atoms): 98 to 147 s each on 16 vCPUs (AMD EPYC).", "optB88-vdW single point on a slab, with a search for lower electronic states, 2 runs (96 to 100 atoms): 34 to 48 s each on 16 vCPUs (AMD EPYC).", "RPBE single point on a slab, with a search for lower electronic states, 2 runs (96 to 100 atoms): 19 to 28 s each on 16 vCPUs (AMD EPYC).", "rev-vdW-DF2 force constants of an adsorbate by finite differences in the DFT code (100 atoms): 550 s on 16 vCPUs (AMD EPYC)."]}